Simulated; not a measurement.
{"formula": "Zr4FeCoAs2", "space_group": "Pm", "property": "electric field gradients and quadrupole couplings", "method": {"name": "r²SCAN", "program": "dft", "known_error": "In our tests on 74 crystals, none a known magnet or with a U, 83 quadrupole couplings lay typically 10% from the measured ones, but small ones can be far off, and in four salts with nearly degenerate d orbitals Fe's Mössbauer splittings were mostly 1.6 to 3 times too large."}, "notes": ["The gradients are for atoms at rest. Vzz is the tensor's principal value of largest size. A coupling is the size of eQVzz/h, for the isotope's tabulated quadrupole moment Q (Stone, IAEA, INDC(NDS)-0833, 2021). A site's number counts its element's sites in the structure's order.", "The gradients are those of the magnetic state, whose order, uneven filling of the orbitals or slight distortion can give a site a gradient or an asymmetry that the structure's symmetry forbids. Where it makes a site's atoms differ, the largest is given. An NQR line leaves out the hyperfine field of that order, which would split it.", "The remaining notes are on the crystal's structure and ground state.", "r²SCAN puts the magnetic metals Cr, Fe and Co too low in energy beside many of their compounds, so one that has been made can seem unstable, most of all where that element is among its competing phases.", "r²SCAN can give a metal moments that are too large, or that the real one lacks, and can choose the wrong order."], "values": {"sites": {"Zr1": {"Vzz_1e21_V_per_m2": -3.98, "asymmetry": 0.11, "isotope": "91Zr", "quadrupole_coupling_size_MHz": 16.9, "highest_NQR_line_MHz": 5.07}, "Zr2": {"Vzz_1e21_V_per_m2": 3.31, "asymmetry": 0.59, "isotope": "91Zr", "quadrupole_coupling_size_MHz": 14.1, "highest_NQR_line_MHz": 3.99}, "Zr3": {"Vzz_1e21_V_per_m2": 3.19, "asymmetry": 0.36, "isotope": "91Zr", "quadrupole_coupling_size_MHz": 13.6, "highest_NQR_line_MHz": 3.98}, "Zr4": {"Vzz_1e21_V_per_m2": -4.33, "asymmetry": 0.53, "isotope": "91Zr", "quadrupole_coupling_size_MHz": 18.4, "highest_NQR_line_MHz": 5.28}, "Fe": {"Vzz_1e21_V_per_m2": 4.63, "asymmetry": 0.41}, "Co": {"Vzz_1e21_V_per_m2": -2.54, "asymmetry": 0.66, "isotope": "59Co", "quadrupole_coupling_size_MHz": 25.8, "highest_NQR_line_MHz": 5.28}, "As1": {"Vzz_1e21_V_per_m2": 0.59, "asymmetry": 0.4, "Vzz_axis": "at 55° to its shortest bond (to Co)", "isotope": "75As", "quadrupole_coupling_size_MHz": 4.47, "highest_NQR_line_MHz": 2.29}, "As2": {"Vzz_1e21_V_per_m2": 1.17, "asymmetry": 0.46, "Vzz_axis": "at 75° to its shortest bond (to Fe)", "isotope": "75As", "quadrupole_coupling_size_MHz": 8.83, "highest_NQR_line_MHz": 4.57}}}, "structure": {"cell": {"a": 5.388, "b": 3.688, "c": 7.643, "beta": 109.68}, "sites": [["Zr", "1a", 0, 0, 0], ["Zr", "1a", 0.4587, 0, 0.4663], ["Zr", "1b", 0.064, 0.5, 0.6347], ["Zr", "1b", 0.5361, 0.5, 0.1211], ["Fe", "1a", 0.3892, 0, 0.8431], ["Co", "1b", 0.1367, 0.5, 0.2646], ["As", "1a", 0.8977, 0, 0.3437], ["As", "1b", 0.6354, 0.5, 0.7647]], "relaxed_in": "r²SCAN", "starting_structure": "a calculated one from the Open Quantum Materials Database"}, "ground_state": {"method": "r²SCAN", "program": "dft", "energy_above_hull_meV_per_atom": 99, "magnetic_order": "antiferromagnetic"}, "notes_on_the_results": {"notes": ["By Löwdin's projections, As1's p orbital along the axis of Vzz holds 1.31 electrons, and the two across it 1.31 each on average; As2's p orbital along the axis of Vzz holds 1.32 electrons, and the two across it 1.32 each on average. These counts move charge from anions to cations, so they compare only between sites with like neighbours, and to about 0.03 electron. In our tests an imbalance of under 0.2 electron followed the gradient poorly.", "At Zr1, Zr2, Zr3, Zr4, Fe and Co, a coarser mesh of k-points may change the gradient by up to a quarter, or by 0.04 × 10²¹ V/m² where it is small."]}, "run_times": {"this_property": ["r²SCAN single point with electric field gradients, 2 runs (16 atoms, spin-polarised): 2.0 min (330 k-points) and 3.9 min (648 k-points) on 16 vCPUs (AMD EPYC).", "r²SCAN single point (16 atoms, 384 k-points, spin-polarised): 2.6 min on 16 vCPUs (AMD EPYC).", "Together these used 2.3 vCPU-hours."]}}